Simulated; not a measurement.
{"formula": "Zr3Ni2AuZn3", "space_group": "P-62m", "property": "optical response and colour of a metal", "method": {"name": "r²SCAN", "program": "dft", "known_error": "In our tests on 21 metals, its reflectance near 633 nm missed the measured one by 4 percentage points in the median, but by 19 to 28 in copper, TiN and AuAl₂, and in an earlier test by 38 in VN."}, "notes": ["The spectrum is that of independent particles, without local fields or spin–orbit coupling. The free electrons' damping isn't calculated, but taken as 0.1 eV. The transitions between bands are smeared by 0.1 eV, and their lifetimes, which would smooth peaks and dips, are left out.", "A reflectance is a flat surface's at normal incidence, and the colour is that of its mirror reflection in daylight. They and ε are means over polarisations. The film is free-standing and has that mean ε, and the sunlight is AM1.5G. The sphere is far smaller than the wavelength, and a value for a range is a mean over photon energy.", "The lowest plasmon is taken as the first energy at which ε₁ rises through zero with an ε₂ under 2, or under 5 if that zero is sharp. The strongest peak of energy loss can lie far higher. Over 8 eV ε₁ often grazes zero, so the plasmon can be many eV wide, and another zero could have counted. Its energy hasn't been tested against measurement."], "values": {"unscreened_plasma_energy_of_free_electrons_eV": 3.49, "least_unscreened_plasma_energy_over_polarisations_eV": 2.47, "polarisation_of_plasmon_and_onset": "along c", "lowest_plasmon_eV": 14.03, "interband_onset_eV": null, "reflectance_percent": {"450 nm": 55, "550 nm": 60, "633 nm": 61, "650 nm": 60}, "permittivity_at_633_nm": {"ε1": 3.0, "ε2": 35}, "interband_ε2": {"0.5 eV": 86, "0.75 eV": 31, "1 eV": 23, "1.25 eV": 19, "1.5 eV": 23, "2 eV": 33, "3 eV": 15, "5 eV": 7.7}, "colour_CIELAB": {"L*": 82, "a*": -1, "b*": 4, "C*": 4}, "sunlight_absorbed_by_an_opaque_piece_percent": 42, "daylight_through_a_10_nm_film_percent": 16, "width_of_hyperbolic_range_eV": 0.0, "absorption_of_a_small_sphere_in_water_um2_per_um3": {"400 to 700 nm": 13, "700 to 1350 nm": 4.9}, "mean_interband_ε2_from_800_to_2500_nm": 31}, "structure": {"cell": {"a": 7.031, "c": 3.437}, "sites": [["Zr", "3f", 0.4091, 0, 0], ["Ni", "2d", "1/3", "2/3", 0.5], ["Au", "1a", 0, 0, 0], ["Zn", "3g", 0.722, 0, 0.5]], "relaxed_in": "r²SCAN", "starting_structure": "a calculated one from the Open Quantum Materials Database"}, "ground_state": {"method": "r²SCAN", "program": "dft", "energy_above_hull_meV_per_atom": 0, "magnetic_order": "none"}, "notes_on_the_results": {"notes": ["The free electrons' plasma energy is 3.49 eV (2.5 across c and 4.9 along c). The plasmon is given for light polarised along c, where the crystal conducts best. That polarisation's ε₁ first rises through zero at 1.23 eV, but with an ε₂ of 18 that is too damped to count as a plasmon. The lowest zero that is sharp, or has little loss, is the plasmon at 14.03 eV.", "Up to 8 eV, the mean ε₂ of the transitions between bands has a local peak of 36 at 1.9 eV. For light polarised along c, the ε₂ of the transitions between bands is already over 1 at 0.3 eV, the lowest energy that is looked at, so no onset is given. A clear window, in which it stays under 1 just above the plasmon, is looked for only where the plasmon lies under 5 eV.", "At 633 nm, depending on the polarisation, it reflects 62% across c and 59% along c, a contrast of 4 points by the unrounded values.", "The absorption of a small sphere of it in water has no strong, clear peak between 0.5 and 5 eV, but rises to 59 μm² per μm³ by 5 eV. The sphere's plasmon needs ε₁ near −3.5 and a small ε₂.", "From 4.98 eV to 5.33 eV, ε₁ is negative for one polarisation and positive for another, and that is the widest of several such stretches. But to count as hyperbolic it has to be larger in size than ε₂ in both, and no such range is 0.05 eV wide. Within that stretch it comes nearest at 5.16 eV, where ε is 0.41 + 7.8i across c and −0.76 + 8.8i along c."]}, "run_times": {"this_property": ["r²SCAN single point with independent-particle optics (9 atoms, 468 k-points, 136 bands, k·p interpolation between the k-points): 80 s on 4 vCPUs (AMD EPYC)."]}}